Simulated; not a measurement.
{"formula": "Mg2SbN3", "space_group": "Cmc2_1", "property": "point defect", "of": {"defect": "interstitial H"}, "method": {"name": "DD-RSH-CAM supercell at one k-point, with the atoms held where r²SCAN left them after a search in PBEsol, and corrected for its size", "program": "VASP 6.6.1, with our DFT code for the band gap and the permittivities, and pydefect 0.10.1 for the correction", "known_error": "Hydrogen's levels were 0.13 eV from measured ones on average in eight semiconductors."}, "notes": ["Charges from +1 to −1 were calculated, in a supercell of 72 atoms whose images lie 10.3 Å apart. There, at one mean-value k-point, away from Γ, VASP relaxed twelve defect structures with PBEsol, and then, with r²SCAN, the best at each charge that the defect held. A relaxation stops, often at its first step in the second functional, once it is predicted to gain under 4 meV more in the first or 8 meV in the second, and that gain is counted. One that runs out of steps may have up to 50 meV left. The size correction (after Kumagai and Oba) uses a static permittivity of 8.1 to 10.4 by axis.", "VASP then ran DD-RSH-CAM on four of the defect's structures and on the perfect cell, with the atoms held. Those are the states that were stable in r²SCAN or might become so, and the hybrid hasn't tested any other charge. The valence-band top is the perfect cell's highest level, moved by r²SCAN's step from its k-point to the true top, and the gap of 3.3 eV is DD-RSH-CAM's by our DFT code. These values leave out spin–orbit coupling, which hardly changes the ground state's gap. DD-RSH-CAM's share of exact exchange falls from 100% at short range to 20% at long range, which is the inverse of the crystal's electronic permittivity, and is half way between at 0.4 Å.", "Only its likeliest places were calculated, so a lower one may have been missed. Only the nearest neighbours are listed, so longer bonds may be left out.", "A shallow level's depth isn't the hybrid's own, since the model takes its mass and permittivity from the study in r²SCAN.", "The remaining notes are on the crystal's structure and ground state.", "The gap in r²SCAN is typically 20 to 30% too narrow, by our tests."], "caution": "Some of these results are doubtful; see the notes after them.", "structure": {"cell": {"a": 10.257, "b": 5.897, "c": 5.357}, "sites": [["Mg", "8b", 0.1703, 0.1622, 0], ["Sb", "4a", 0, 0.3244, 0.4942], ["N", "4a", 0, 0.347, 0.8752], ["N", "8b", 0.1606, 0.1745, 0.3893]], "relaxed_in": "r²SCAN", "starting_structure": "a calculated one from the Materials Project"}, "values": {"host_band_gap_eV": 3.33, "stable_charges": [1, 0], "transition_levels": [{"charges": "+1/0", "above_valence_band_eV": 3.28, "below_conduction_band_eV": 0.04, "kind": "shallow donor"}]}, "ground_state": {"method": "r²SCAN", "program": "our DFT code", "energy_above_hull_meV_per_atom": 0, "magnetic_order": "none"}, "notes_on_the_results": {"notes": ["As the Fermi level rises through the gap, the defect's charge goes from +1 to 0. (+1/0) is shallow: no deeper state of its electron was found, and a hydrogen-like model with a calculated band mass of 0.24 free-electron masses binds it by roughly 0.042 eV. No negative state was found to be stable in the gap (though the crossing (+1/−1) lies only 0.16 eV inside the conduction band).", "Counting from the valence-band top, the study from r²SCAN's energies, in HSE06's gap of 2.7 eV, has (+1/0) shallow, about 0.042 eV from the conduction-band bottom by a hydrogen-like model.", "At a charge of +1, it has 1 N at 1.04 Å.", "These further numbers aren't settled. Another state at a charge of 0 isn't counted, since some of the charge is in a band. If it is counted, then by DD-RSH-CAM's own states, at +1, 0 and −1, (+1/0) lies 0.43 eV inside the conduction band. The energy of so spread an electron depends on the cell. At its one k-point, the perfect crystal's lowest empty level lies 0.94 eV above the conduction-band bottom, and the electron gains up to 0.36 eV by exchange with itself.", "The remaining notes are on the crystal's structure and ground state.", "An estimate puts this formula's other structure higher. It rests on a stored DFT result in our DFT code's r²SCAN+rVV10, shifted by a fit to the scale of our DFT code's r²SCAN. Only the shift depends on a structure that a learned potential relaxed."]}, "run_times": {"this_property": ["Our DFT code, r²SCAN DFPT permittivity and Born charges with their ground state (12 atoms, 96 k-points, further k-points of its own for the field's response): 35 s on 16 vCPUs (AMD EPYC).", "Our DFT code, RPA@r²SCAN dielectric matrix at one q-point with its ground state (12 atoms, 4 k-points, 676 empty bands, 150 eV screening cutoff): 12 s on 16 vCPUs (AMD EPYC).", "Our DFT code, DD-RSH-CAM single point (12 atoms, 64 k-points): 44 s on 16 vCPUs (AMD EPYC).", "Our DFT code, DD-RSH-CAM's screened stand-in single point with band energies (12 atoms, 64 k-points, bands at 2 k-points): 58 s on 16 vCPUs (AMD EPYC).", "Our DFT code, r²SCAN single point (12 atoms, 72 k-points): 8 s on 4 vCPUs (AMD EPYC).", "Our DFT code, HSE06 single point with band energies (12 atoms, 64 k-points, bands at 2 k-points): 38 s on 16 vCPUs (AMD EPYC).", "Our DFT code, r²SCAN single point with band energies (12 atoms, 150 k-points, bands at 4 k-points): 11 s on 4 vCPUs (AMD EPYC).", "Our DFT code, r²SCAN DFPT Γ-point phonons, permittivity and Born charges with their ground state (12 atoms, 96 k-points, further k-points of its own for the field's response): 3.0 min on 4 vCPUs (Intel Xeon Platinum 8488C).", "pydefect, finite-size charge corrections, 17 runs: 2 to 3 s each on 4 vCPUs (AMD EPYC), summing to 39 s.", "Its runs, timed or not, include those on the perfect crystal, and the semilocal search for the defect's structures."]}}